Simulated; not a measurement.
{"step": "Cu(P(CH3)3)(acac)* → Cu(P(CH3)3)* + acac*", "covered_by": "Al*, 20 in the cell, or 10.9 a nm²", "abbreviations": {"acac": "acetylacetonate, C5H7O2"}, "face": "θ-CuAl₂(001)", "about": "Part of a network of reactions for the thermal atomic layer deposition of CuAl2 on itself. The slab was cut from the crystal at rev-vdW-DF2's lattice (a = 6.044, c = 4.870 Å), and is 7.1 Å thick, with its lowest 55% of atoms held and Al outermost. In rev-vdW-DF2 it had the lowest surface energy of 29 endings of 9 low-index faces that aren't polar, each in its smallest cell, at chemical potentials midway between those of the film's equilibria with its two neighbouring solids. In rev-vdW-DF2's tests of this slab with Cl, CO and an adatom, a finer k-mesh than the energies' moved an energy of adsorption by up to 0.07 eV (5.8%), a wider cell (where the site was the same) by 0.02 eV (1.8%), and more held layers by 0.10 eV (8.0%), where the percentages are of those energies' mean size. The film is taken to be this form of the crystal, though it may grow in another, or be amorphous.", "method": "Plane-wave PAW DFT in our DFT code. rev-vdW-DF2 made the structures and vibrations, from starts that learned potentials proposed, and r²SCAN+rVV10, optB88-vdW and RPBE are single points on those structures. optB88-vdW is close kin to rev-vdW-DF2, so their agreement shows little. RPBE has no dispersion, so it binds large fragments too weakly, to the slab and to each other. A star marks what is adsorbed. Energies are electronic, with no zero-point energy unless they say so. PET-MAD ran with D3 dispersion. The slab is Al80Cu30, with its lowest 60 atoms held, in a cell of 1.83 nm² by 27.5 Å, with a dipole correction. Its k-mesh is 2×2 shifted for structures and 3×3 for energies, which are extrapolated from a Gaussian smearing of 0.2 eV. Each energy had a search for lower electronic states. rev-vdW-DF2's also tested for a magnet, and the other methods have spin only where it found one. In a bond or a structure the slab's atoms are marked (s) and the layer's (l), and z is from the slab's highest atom under the layer alone. Atoms count as bonded within 1.22 times the sum of their covalent radii plus 0.1 Å, and hollows of different stacking aren't told apart. Wavenumbers are with the slab held still, so by the reduced mass the stretch of a bond to one of its atoms is too low, by up to about half where that atom is much the lighter. The layer is held still too, so the stretch of a heavy atom's bond to one of its light atoms can be several times too low. The layer serves as the surface. Its atoms stay near their places in the lowest arrangement found in which all touch the slab, and none of the slab's moves by over about 1.8 Å. Each energy is taken against that layer alone. Whatever the equation names is added to the whole layer. Whether such a layer would form, or last at a process's temperature, isn't tested here. Each reactant and product is at its lowest found, in a cell of its own with the whole layer.", "the_layer_alone_in_rev-vdW-DF2": {"copies_by_their_bonds": {"Al to 4 Al and 1 Cu": 9, "Al to 2 Al": 7, "Al to 3 Al": 3, "Al to 1 Al": 1}, "contacts_of_bonding_length_between_copies": {"Al–Al": 31}}, "search": "The learned potential PET-MAD began 32 scans, and refined the lowest. DFT tried 2 of its lowest paths, and a lower one may exist. Moves between sites are taken to be faster than the step.", "known_errors": ["Against 15 barriers of small molecules on Ru, Rh, Ir and NiAl, derived from measurements (three are those of functionals that match molecular beams, one of them RPBE), the mean absolute error was 0.41 eV (46% of the mean size) in rev-vdW-DF2, 0.50 (55%) in r²SCAN+rVV10, 0.35 (39%) in optB88-vdW and 0.16 (18%) in RPBE. On average rev-vdW-DF2 put the 7 from the gas 0.56 eV (77%) too low, the 5 splittings on the surface 0.29 eV (31%) too low and the 3 recombinations 0.28 eV (22%) too high. In rev-vdW-DF2, 29 differences between them of over 0.2 eV (0.87 on average) were 58% off, and 86% had the right sign. So rev-vdW-DF2 missed our pass mark (0.2 eV and 25%, with differences under 50% off and 85% right in sign). RPBE met it. Trends between faces are barely tested. No measured case had a halogen, a precursor or a large ligand, or was on Mo or a silicide.", "In all 26 whole reactions that were checked against tabulated enthalpies (of metal halides, carbonyls and RuO₄), all four methods put the way from the gaseous precursor to the film too far uphill, by a mean 1.6 to 1.9 eV a molecule (47% to 57% of the mean size). Their spread doesn't show this error, and how it's shared among the steps is unknown.", "That check is of clean faces. Among spectators only two values were checked, water's binding among O on Ru and CO's barrier to burning among O on Rh (with 0.44 of a layer, against the measured 0.5), and the mean absolute error was 0.18 eV (20% of the mean size) in rev-vdW-DF2, 0.33 (37%) in r²SCAN+rVV10, 0.18 (21%) in optB88-vdW and 0.27 (30%) in RPBE. These are too few for a pass.", "A lower arrangement may exist. A fragment that is no step's reactant has seldom had such a start.", "Of 161 random states and tops on covered faces, a search twice as long from another seed found one lower by over 0.1 eV for 29 (18%), by 1.12 eV at most, and only a higher one for 25. It found one for 1 of the 2 that had none.", "In 14 random cases with no spin in the narrower cells, VASP's r²SCAN+rVV10 gave the saddles' heights over their two ends within 0.008 eV of this program's on average (1.0% of their mean size), and 0.04 eV at worst."], "outcome": "The top is a saddle that was converged on DFT's forces, with a negative curvature along its mode. DFT relaxations from its two sides gave the structures before and after it. Those could stop at 0.05 eV/Å, so either may be a shelf and no true minimum. The Cu–O distance is already 2.28 Å in the minimum before this saddle, which is past what counts as a bond. ", "top_above_the_reactants_eV": {"covered": {"rev-vdW-DF2": 0.01, "r²SCAN+rVV10": 0.01, "optB88-vdW": -0.06, "RPBE": 0.1, "range": "0.16 eV, of values near zero (0.07 eV without RPBE)"}}, "top_above_the_free_molecule_eV": {"covered": {"rev-vdW-DF2": -3.03, "r²SCAN+rVV10": -3.38, "optB88-vdW": -3.28, "RPBE": -0.97, "range": "2.41 eV, 90% of their mean size (0.35 eV without RPBE)", "signs": "agree"}, "clean": {"rev-vdW-DF2": -3.55, "r²SCAN+rVV10": -3.79, "optB88-vdW": -3.79, "RPBE": -1.59}}, "top_above_the_products_eV": {"covered": {"rev-vdW-DF2": 1.45, "r²SCAN+rVV10": 1.69, "optB88-vdW": 1.41, "RPBE": 1.43, "range": "0.28 eV, 19% of their mean size (0.28 eV without RPBE)"}}, "reaction_energy_eV": {"covered": {"rev-vdW-DF2": -1.44, "r²SCAN+rVV10": -1.69, "optB88-vdW": -1.47, "RPBE": -1.33, "range": "0.36 eV, 24% of their mean size (0.25 eV without RPBE)", "signs": "agree"}, "clean": {"rev-vdW-DF2": -0.69, "r²SCAN+rVV10": -0.76, "optB88-vdW": -0.63, "RPBE": -0.83}}, "rates": {"about": "By transition-state theory, at kT/h over the highest in free energy of the top and the two sides, with no tunnelling, diffusion or count of equivalent paths. Where two fragments meet, a constant is per site, and is to be multiplied by both coverages. The adsorbate's atoms vibrate harmonically on a rigid slab, with imaginary modes and those under 50 cm⁻¹ raised to that, which understates the entropy of what is loosely bound. They leave out the layer's own vibrations and the entropy of its arrangements.", "°C": [200, 300, 400], "forward": {"rev-vdW-DF2_zero_point_change_to_the_top_eV": -0.01, "rev-vdW-DF2_prefactor_over_the_top_at_300_°C_per_s": "1.9e+12", "log10_rate_constant_per_s": {"rev-vdW-DF2": [12.3, 12.3, 12.3], "r²SCAN+rVV10": [12.3, 12.3, 12.3], "optB88-vdW": [13.0, 12.9, 12.8], "RPBE": [11.2, 11.4, 11.6], "range": [1.8, 1.5, 1.2], "range_without_RPBE": [0.7, 0.6, 0.5]}}, "backward": {"rev-vdW-DF2_zero_point_change_to_the_top_eV": -0.01, "rev-vdW-DF2_prefactor_over_the_top_at_300_°C_per_s": "6.9e+12", "log10_rate_constant_per_s": {"rev-vdW-DF2": [-2.5, 0.2, 2.1], "r²SCAN+rVV10": [-5.1, -2.0, 0.3], "optB88-vdW": [-2.0, 0.6, 2.4], "RPBE": [-2.3, 0.4, 2.2], "range": [3.1, 2.6, 2.1], "range_without_RPBE": [3.1, 2.6, 2.1]}}, "from_the_gas": {"about": "Of an ideal gas that is trapped at every collision, and then either leaves or takes this step, on 15 sites a nm².", "collisions_per_site_and_s_at_10_Pa": [5200.0, 4700.0, 4400.0], "log10_chance_per_collision": {"rev-vdW-DF2": [0.0, 0.0, 0.0], "r²SCAN+rVV10": [0.0, 0.0, 0.0], "optB88-vdW": [0.0, 0.0, 0.0], "RPBE": [0.0, -0.1, -0.7], "range": [0.0, 0.1, 0.7], "range_without_RPBE": [0.0, 0.0, 0.0]}}}, "in_rev-vdW-DF2": {"apart": {"Cu(P(CH3)3)(acac)*": "Cu to 3 Al; O to 1 Al (×2); C to 1 Al", "Cu(P(CH3)3)*": "Cu to 6 Al", "acac*": "C to 1 Al; O to 2 Al (×2)"}, "along_the_path": {"before": {"eV_against_the_top_on_the_structures_mesh": -0.02, "parting_Cu1–O15_Å": 2.28, "bonded": "Cu to 3 Al; O to 2 Al; C to 1 Al; O to 1 Al"}, "top": {"eV_against_the_top_on_the_structures_mesh": 0.0, "parting_Cu1–O15_Å": 2.79, "bonded": "Cu to 2 Al; O to 2 Al; C to 1 Al; O to 1 Al"}, "after": {"eV_against_the_top_on_the_structures_mesh": -0.73, "parting_Cu1–O15_Å": 4.76, "bonded": "Cu to 6 Al; O to 2 Al; C to 1 Al; O to 1 Al"}}, "at_the_top": {"bonds_to_the_slab_Å": {"Cu1–Al(l)": [2.42, 2.45], "O7–Al(l)": [1.87, 1.94], "C10–Al(l)": [2.04], "O15–Al(l)": [1.75]}, "own_bonds_Å": {"C2–C6": 1.49, "C6–O7": 1.4, "C6–C8": 1.34, "C8–C10": 1.5, "C10–C11": 1.52, "C10–O15": 1.46, "Cu1–P20": 2.26, "C16–P20": 1.83, "P20–C21": 1.83, "P20–C25": 1.83}, "bader_charge_e": "not given, as its basins were doubtful", "work_function_eV": {"the_layer_alone": 4.34, "with_it": 3.55}, "wavenumbers_cm-1": "8 36 51 62 68 91 100 114 117 151 154 160 173 182 192 205 208 211 215 230 246 249 254 318 323 329 374 449 485 553 609 626 647 707 710 769 791 823 825 849 881 914 928 933 936 995 1005 1018 1058 1134 1156 1252 1259 1265 1285 1343 1360 1392 1397 1405 1408 1411 1412 1415 1419 1423 1429 1645 2887 2910 2924 2933 2943 2954 2964 2989 3002 3011 3014 3022 3026 3026 3043 3048", "structure_Å": "Cu1 0.00 0.00 3.47; C2 -0.21 -3.60 5.21; H3 0.76 -3.48 4.68; H4 -0.10 -3.17 6.21; H5 -0.40 -4.68 5.30; C6 -1.31 -2.92 4.48; O7 -1.55 -3.40 3.18; C8 -2.11 -1.95 4.94; H9 -1.97 -1.61 5.97; C10 -3.22 -1.37 4.10; C11 -4.47 -1.17 4.93; H12 -5.29 -0.76 4.32; H13 -4.82 -2.13 5.36; H14 -4.28 -0.46 5.76; O15 -2.78 -0.06 3.61; C16 -1.14 3.04 4.55; H17 -0.59 3.49 3.70; H18 -1.22 3.78 5.36; H19 -2.15 2.78 4.20; P20 -0.28 1.52 5.12; C21 1.24 2.18 5.89; H22 1.80 1.36 6.36; H23 1.00 2.94 6.65; H24 1.89 2.62 5.12; C25 -1.29 1.07 6.58; H26 -0.84 0.22 7.11; H27 -2.29 0.79 6.25; H28 -1.35 1.93 7.28; Al(l) -0.13 0.99 1.27; Al(l) 1.28 -1.56 2.08; Al(l) -3.31 -2.79 2.62; Al(l) -0.28 -4.24 2.09; Al(l) -2.69 0.54 1.97"}}, "notes": ["Cu(P(CH3)3)(acac)* is bound differently on the clean face (Cu to 3 Al; O to 1 Al; C to 1 Al; O to 2 Al), so the two faces' values are of unlike states.", "Some of the clean face's values are from a cell of another width.", "On the clean face, the Cu–O distance is already 2.24 Å in the minimum before the saddle, which is past what counts as a bond.", "Where a top lies below the reactants or the products, the barrier is only the rise to the higher of those."], "doubts": ["Some of these results are doubtful; see the notes after them."], "notes_on_the_results": {"doubts": ["Cu(P(CH3)3)(acac)* moves an atom of the slab or the layer by 1.19 Å, so it doesn't simply lie on the face as that was cut.", "In rev-vdW-DF2 1 of 4 starts of Cu(P(CH3)3)(acac)* didn't stay as they were. The lowest of those became CuO(P(CH3)3)* + CH3CCHC(CH3)O*, 1.21 eV below the given state, which may be short-lived.", "On PET-MAD 13 of 112 starts of Cu(P(CH3)3)(acac)* broke up, so it may split as it lands. Its state is only the lowest that stayed whole.", "acac* moves an atom of the slab or the layer by 1.32 Å, so it doesn't simply lie on the face as that was cut.", "acac* on the clean face moves an atom of the slab by 0.8 Å, so it doesn't simply lie on the face as that was cut.", "On a rigid slab the saddle has no imaginary mode, so its lowest one is left out of the rates."]}, "run_times": ["a search for a fragment's layers with the learned potential PET-MAD (140 atoms): 4,751 s on 16 vCPUs (AMD EPYC).", "anneals by molecular dynamics, and relaxations with a learned potential, and not DFT (130 atoms): 130 s on one shared H100.", "relaxations with a learned potential, and not DFT (130 atoms): 2 s on one shared H100.", "rev-vdW-DF2 relaxation of a slab in our DFT code, 5 runs (130 atoms): 127 to 289 s each on 16 vCPUs (Intel Xeon).", "rev-vdW-DF2 single point on a slab in our DFT code, with a search for lower electronic states, 4 runs (130 to 158 atoms): 57 to 388 s each on 16 vCPUs (AMD EPYC, Intel Xeon).", "a search for a fragment's poses with the learned potential PET-MAD (158 atoms): 4,915 s on 16 vCPUs (Intel Xeon).", "a search for a step's saddles with the learned potential PET-MAD (158 atoms): 3,068 s on 16 vCPUs (Intel Xeon).", "rev-vdW-DF2 search for a saddle and its ends in our DFT code, with the learned potential PET-MAD choosing the steps, 3 runs (158 atoms): 690 to 2,502 s each on 16 vCPUs (AMD EPYC, Intel Xeon).", "r²SCAN+rVV10 single point on a slab in our DFT code, with a search for lower electronic states, 2 runs (130 to 158 atoms): 262 to 550 s each on 16 vCPUs (AMD EPYC, Intel Xeon).", "optB88-vdW single point on a slab in our DFT code, with a search for lower electronic states, 2 runs (130 to 158 atoms): 98 to 256 s each on 16 vCPUs (AMD EPYC, Intel Xeon).", "RPBE single point on a slab in our DFT code, with a search for lower electronic states, 2 runs (130 to 158 atoms): 57 to 86 s each on 16 vCPUs (AMD EPYC, Intel Xeon).", "rev-vdW-DF2 force constants of an adsorbate by finite differences in our DFT code, 5 runs (158 atoms): 1,336 to 3,629 s each on 16 vCPUs (AMD EPYC, Intel Xeon)."]}